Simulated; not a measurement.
{"defect": "interstitial F", "place": "2.4 Å into the monoclinic HfO₂ from interface 2, monoclinic HfO₂(001) over amorphous SiO₂", "stack": "monoclinic HfO₂(001) on amorphous SiO₂", "series": ["an interstitial at one place by the interface (at atom O212) in a stack of monoclinic HfO₂(001) on amorphous SiO₂, by its element"], "model": "The clean cell has 267 atoms and is 11.5 × 11.6 Å in the plane. It repeats 13 Å of monoclinic HfO₂ and 14 Å of amorphous SiO₂, with no vacuum. The periodic stack has 13 Å of monoclinic HfO₂(001), at its own lattice, and 14 Å of amorphous SiO₂, with two abrupt interfaces and no hydrogen. The glass was melted and quenched between the crystal's faces, with springs to keep the crystal whole, on the learned potential NEP89, and then annealed on the learned potential PET-MAD, while a restraint kept the layers from polarising along the normal. This one was chosen from 8 that r²SCAN relaxed, by their energies, gaps, built-in fields and odd coordinations. r²SCAN aged it by keeping whichever of 377 local disturbances lowered it, and relaxed its atoms and its period. It is one model of many possible local structures.", "method": "Plane-wave PAW DFT in our DFT code, with waves that fade out about a cutoff of 510 eV and end at 561, the one k-point (¼, ¼, ¼) and 0.01 eV of Gaussian smearing. The meta-GGA r²SCAN and the screened hybrid HSE06 each relaxed all the atoms, at a fixed lattice. The learned potential PET-MAD, which knows no charge, relaxed 74 starts near this site and proposed 32 forms. Rough neutral single points, and then the relaxed states' orbitals, suggested which charges could be stable with the Fermi level between about -0.6 and 6.9 eV on HSE06's scale below. No charge past ±4 was tried, nor past ±2 in a cell that differs from the clean one only by an O atom or an added H. r²SCAN relaxed the likeliest forms, and some that were built by rule, with the charge +1, 0 or −1. In each charge that it held, it also relaxed any new form among the lowest two that another learned potential found from those forms and 32 or more distortions. That search had two rounds, whose starts and forms are counted together, repeats included. The second had more and other distortions, and handed up to twice as many forms to r²SCAN. HSE06 relaxed the lowest of them and further starts, with the charge +1, 0 or −1. Each charge's lowest state was then solved again, in every functional, with a free spin and a search for lower electronic states. A charge counts only if it stays at the defect. Its periodic images are removed by this study's own solution of Komsa and Pasquarello's model, with a Gaussian charge and a fitted dipole between layers of calculated permittivity, lined up at the far atoms. As a check, HSE06 relaxed each state again in a cell of twice the area, without that search. A layer's band edges are calculated apart, in the same functional on a k-mesh, and lined up by the potential at its inner atoms. They are the bulk material's, and lack a thin layer's confinement, though a monolayer's are those of the lone sheet. A crystal's have r²SCAN's shift from spin–orbit coupling, which nothing else has, and a glass's lie in the tails of its bands. No energy has vibrations or temperature.", "known_errors": "Against 10 measured levels of dangling bonds at Si and SiC under SiO₂, HSE06 was 0.58 eV off on average (28% of the gap). That failed our check, as it did no better between like cases than predicting no change. On Si its +1/0 levels were on average 0.31 eV too low (28%), and its 0/−1 levels 0.13 eV too high (12%). On SiC those of a C adatom over a second-layer C, which may not be the measured centre, were 2.01 eV too high (62%). Against 46 measured levels of main-group defects in bulk crystals, placed in the middle of such stacks' channels, HSE06 gave a value for 43, and was 0.13 eV off on average (7% of the gap). That missed our marks, but beat predicting no change between like cases. Against 24 measured levels of transition metals placed likewise, HSE06 was 0.18 eV off on average (13% of the gap). That passed our check. Against 9 measured levels in insulators, which are less surely assigned, HSE06 gave a value for 7, and was 0.54 eV off on average (8% of the insulator's calculated gap), mostly too low. That missed our marks, but beat predicting no change between like cases. Against 36 measured valence offsets at insulators, HSE06 was 0.73 eV off on average (36% of their size), mostly too low. That missed our marks, but beat predicting no change between like cases. HSE06's isotropic hyperfine couplings were a median of 22% from 9 measured ones. That missed our marks, but beat predicting no change between like cases. This stack's HSE06 barrier for holes from monoclinic HfO₂ into amorphous SiO₂, as a mean over its interfaces, is 0.44 eV (43%) under the median of 2 laboratories' measurements. A 4×4 k-mesh moved r²SCAN's formation energies of seven defects by up to 0.03 eV (about 1%) in a stack on Si that is 12 Å wide, and a Si vacancy's by 0.18 eV (about 5%) in one of 11 Å. The search for forms had one round unless the method says two, and it can miss a lower one, above all in a glass. After one round, a harder search put some charge over 0.1 eV lower in r²SCAN in 18 of 70 random defects, by 0.55 eV on average (19% of those formation energies) and up to 1.3. After two, a third round did so in 8 of 50 others, by 0.47 eV on average (23% of those formation energies) and up to 1.0. A state with fewer than two unpaired electrons had our DFT code's light search for lower electronic states, and its standard one lowered none of 180 such states. In 139 defects, VASP's r²SCAN levels on the same structures differed by 0.02 eV on average (0.8% of the first layer's HSE06 gap).", "notes": ["In HSE06 these atoms have left their sites in the clean stack, by up to 1.8 Å: in charge +1 and 0, O95. The energies and levels of such a charge include that rearrangement.", "In HSE06's charge +1 the stack's own anions have bonded to each other (O55–O95), which takes two holes. A level that makes such a bond may be the stack's own, and the search reaches it beside only some defects."], "conventions": "Edges, levels and orbitals count from each functional's own valence edge of monoclinic HfO₂, where that layer comes nearest to the defect. A formation energy has the Fermi level there, and exchanges atoms with F₂ molecules. Atoms keep their numbers in the clean stack. The near atoms' places count from the defect's centre, with z across the layers. Each is at its periodic image nearest that, so a bond may cross the cell's edge. An IAO charge is an atom's charge in our DFT code's intrinsic atomic orbitals. A distortion includes any shift of whole layers against each other, which so small a cell can exaggerate.", "band_edges_eV": {"HSE06": {"monoclinic HfO₂": {"valence": 0.0, "conduction": 5.68}, "amorphous SiO₂": {"valence": -0.6, "conduction": 6.87}}, "HISS": {"monoclinic HfO₂": {"valence": 0.0, "conduction": 6.51}, "amorphous SiO₂": {"valence": -0.66, "conduction": 7.88}}, "TASK": {"monoclinic HfO₂": {"valence": 0.0, "conduction": 5.51}, "amorphous SiO₂": {"valence": -0.54, "conduction": 7.96}}, "r²SCAN": {"monoclinic HfO₂": {"valence": 0.0, "conduction": 4.58}, "amorphous SiO₂": {"valence": -0.5, "conduction": 5.87}}, "G₀W₀ from HSE06, in the bulk crystal, on HSE06's scale, with no like correction to the defect's levels": {"known_error": "G₀W₀'s edges aren't shown to be better than the hybrids'. It has no vertex terms or vibrations, its gap of Si is 1.41 eV, or 26% over the 1.12 measured at room temperature, and a start from r²SCAN made seven crystals' gaps 6 to 15% narrower.", "monoclinic HfO₂": {"valence": -0.84, "conduction": 5.76}}}, "lowest held charges as the Fermi level rises through the gap of monoclinic HfO₂": {"HSE06": ["+1", "−1"], "HISS": ["+1", "−1"], "TASK": ["+1", "−1"], "r²SCAN": ["+1", "−1"]}, "charge_transition_levels": [{"charges": "+1/0", "eV": {"HSE06": 1.8, "HISS": 2.39, "TASK": 0.86, "r²SCAN": 0.8}, "against monoclinic HfO₂": {"in the gap": ["HSE06", "HISS", "TASK", "r²SCAN"]}, "in_HSE06": {"both_charges_can_be_the_lowest": false, "note": "The two charges differ in their bonds, so the distortion and any relaxation energy include that rebonding, which may have a barrier.", "from the edges of monoclinic HfO₂, eV": {"over_valence": 1.8, "under_conduction": 3.88}, "from the edges of amorphous SiO₂, eV": {"over_valence": 2.41, "under_conduction": 5.07}, "at the fixed atoms of charge +1": {"vertical_level_eV": 5.67, "relaxation_energy_eV": 3.87}, "eV in a cell of twice the area": 1.81}}, {"charges": "+1/−1", "eV": {"HSE06": 1.48, "HISS": 2.01, "TASK": 0.59, "r²SCAN": 0.64}, "against monoclinic HfO₂": {"in the gap": ["HSE06", "HISS", "TASK", "r²SCAN"]}, "in_HSE06": {"both_charges_can_be_the_lowest": true, "note": "The two charges differ in their bonds, so the distortion and any relaxation energy include that rebonding, which may have a barrier.", "from the edges of monoclinic HfO₂, eV": {"over_valence": 1.48, "under_conduction": 4.21}, "from the edges of amorphous SiO₂, eV": {"over_valence": 2.08, "under_conduction": 5.39}, "eV in a cell of twice the area": 1.5}}, {"charges": "0/−1", "eV": {"HSE06": 1.15, "HISS": 1.63, "TASK": 0.33, "r²SCAN": 0.49}, "against monoclinic HfO₂": {"in the gap": ["HSE06", "HISS", "TASK", "r²SCAN"]}, "in_HSE06": {"both_charges_can_be_the_lowest": false, "mass_weighted_distortion_angstrom_root_u": 7.3, "note": "The two charges differ in their bonds, so the distortion and any relaxation energy include that rebonding, which may have a barrier.", "from the edges of monoclinic HfO₂, eV": {"over_valence": 1.15, "under_conduction": 4.53}, "from the edges of amorphous SiO₂, eV": {"over_valence": 1.75, "under_conduction": 5.72}, "at the fixed atoms of charge 0": {"vertical_level_eV": 3.06, "relaxation_energy_eV": 1.91}, "eV in a cell of twice the area": 1.2}}], "U = E(q+1) + E(q−1) − 2E(q), in eV, by q": {"0": {"HSE06": -0.65, "HISS": -0.77, "TASK": -0.53, "r²SCAN": -0.31}}, "charge_states": [{"charge": "+1", "formation_energy_eV": {"HSE06": -2.45, "HISS": -3.13, "r²SCAN": -1.89}, "in_HSE06": {"net_spin_moment_mu_B": 0, "atoms": [{"atom": "F268", "bonds_angstrom": {"Hf19": 2.195, "Hf5": 2.379, "Hf14": 2.408}, "bond_angles_degrees": [102.9, 113.6, 134.7], "iao_charge": -0.52}, {"atom": "Hf5", "bonds_angstrom": {"O212": 2.005, "O128": 2.059, "O112": 2.063, "O223": 2.123, "O110": 2.175, "O251": 2.208, "F268": 2.379}, "iao_charge": 1.59, "iao_charge_in_the_clean_stack": 1.58}, {"atom": "O239", "bonds_angstrom": {"Si187": 1.637, "Si159": 1.637}, "bond_angles_degrees": [136.8], "iao_charge": -0.91, "iao_charge_in_the_clean_stack": -0.89}, {"atom": "Hf8", "bonds_angstrom": {"O143": 1.956, "O126": 2.024, "O113": 2.075, "O234": 2.139, "O102": 2.205}, "iao_charge": 1.64, "iao_charge_in_the_clean_stack": 1.6}, {"atom": "O95", "bonds_angstrom": {"O55": 1.446, "Hf19": 2.251, "Hf28": 2.285, "Hf14": 2.367}, "bond_angles_degrees": [66.4, 70.5, 104.3, 113.1, 127.9, 142.5], "iao_charge": -0.41, "iao_charge_in_the_clean_stack": -0.76}, {"atom": "O212", "bonds_angstrom": {"Si187": 1.631, "Hf5": 2.005}, "bond_angles_degrees": [118.0], "iao_charge": -0.87, "iao_charge_in_the_clean_stack": -0.87}], "new_bonds_angstrom": {"Hf5–F268": 2.38, "Hf14–F268": 2.41, "Hf19–F268": 2.19, "Hf28–O95": 2.28, "O55–O95": 1.45}, "broken_bonds_angstrom": {"Hf5–O239": 3.19, "Hf8–O95": 3.88, "Hf8–O212": 2.92}, "largest_move_of_a_host_atom_angstrom": {"within 5 Å": 1.79, "beyond": 0.29}, "localised_orbitals": [{"eV": 5.34, "spin": "both", "filling": 0.0, "share_on_the_near_atoms": 0.64, "largest_shares": {"Hf14": 0.2, "O95": 0.18, "O55": 0.16, "Hf25": 0.07}}], "included_correction_for_periodic_images_eV": 0.03, "near_atoms_angstrom": {"F268": [-0.13, 0.22, 0.37], "Hf19": [0.98, -1.21, 1.62], "Hf5": [-2.03, 0.09, -1.05], "O212": [-0.44, -0.02, -2.26], "O113": [2.38, -0.49, 0.08], "Hf8": [2.03, 1.13, -1.18], "O126": [0.68, 2.49, -0.54], "O128": [-1.75, -1.9, -0.6], "O112": [-2.11, 1.7, 0.24], "O84": [-1.05, -1.45, 2.09], "Hf14": [-0.37, 2.4, 1.38], "O95": [0.98, 0.84, 2.55], "O107": [0.82, -2.75, 0.32], "O243": [0.35, -2.5, -2.39], "O71": [-1.69, 1.39, 2.73], "O234": [2.28, -0.42, -2.64], "Si187": [-0.32, -1.29, -3.27], "O55": [0.56, -0.14, 3.53], "O110": [-3.58, -0.45, 0.39], "O251": [-2.45, 1.9, -2.24], "O102": [3.41, 1.88, 0.37], "O223": [-3.69, -0.51, -2.24], "O239": [-1.85, -1.57, -3.77], "O143": [3.47, 1.98, -2.19], "Hf28": [2.42, 0.65, 4.32], "Si159": [-3.26, -0.73, -3.83]}}, "change of HSE06's formation energy in a cell of twice the area, eV": -0.07, "higher_forms_without_the_electronic_search": {"r²SCAN": [{"eV_higher": 0.14, "net_spin_moment_mu_B": 0, "new_bonds_angstrom": {"Hf4–F268": 2.2, "Hf8–F268": 2.18, "Hf14–F268": 2.51, "Hf18–O126": 2.37, "O126–O131": 1.48}, "broken_bonds_angstrom": {"Hf8–O126": 2.94, "Hf14–O126": 3.35}}, {"eV_higher": 0.25, "net_spin_moment_mu_B": 0, "new_bonds_angstrom": {"Hf4–F268": 2.14, "Hf8–F268": 2.14, "Hf14–F268": 2.52, "Hf18–O126": 2.2, "O87–O126": 1.49}, "broken_bonds_angstrom": {"Hf4–O126": 2.9, "Hf8–O126": 3.59}}, {"eV_higher": 1.21, "net_spin_moment_mu_B": 0, "new_bonds_angstrom": {"Hf4–F268": 2.11, "Hf10–F268": 2.05, "O137–O139": 1.5}, "broken_bonds_angstrom": {"Hf4–O101": 3.17, "Hf4–O137": 3.84}}]}}, {"charge": "0", "formation_energy_eV": {"HSE06": -0.64, "HISS": -0.74, "r²SCAN": -1.09}, "in_HSE06": {"net_spin_moment_mu_B": 1, "atoms": [{"atom": "F268", "bonds_angstrom": {"Hf19": 2.229, "Hf5": 2.253, "Hf8": 2.533}, "bond_angles_degrees": [100.8, 119.4, 138.2], "iao_charge": -0.52}, {"atom": "O95", "bonds_angstrom": {"Hf19": 2.129, "Hf14": 2.149, "Hf28": 2.458}, "bond_angles_degrees": [95.8, 125.4, 133.4], "iao_charge": -0.6, "iao_charge_in_the_clean_stack": -0.76}, {"atom": "O55", "bonds_angstrom": {"Hf28": 2.073, "Hf25": 2.086, "Hf19": 2.208}, "bond_angles_degrees": [105.6, 105.7, 143.8], "iao_charge": -0.6, "iao_charge_in_the_clean_stack": -0.76}, {"atom": "Hf5", "bonds_angstrom": {"O212": 1.979, "O128": 2.057, "O112": 2.077, "O223": 2.145, "O110": 2.187, "O251": 2.222, "F268": 2.253}, "iao_charge": 1.59, "iao_charge_in_the_clean_stack": 1.58}, {"atom": "O239", "bonds_angstrom": {"Si159": 1.639, "Si187": 1.64}, "bond_angles_degrees": [128.2], "iao_charge": -0.91, "iao_charge_in_the_clean_stack": -0.89}, {"atom": "Hf8", "bonds_angstrom": {"O143": 1.959, "O126": 2.018, "O113": 2.067, "O234": 2.135, "O102": 2.166, "F268": 2.533}, "iao_charge": 1.62, "iao_charge_in_the_clean_stack": 1.6}, {"atom": "O212", "bonds_angstrom": {"Si187": 1.618, "Hf5": 1.979}, "bond_angles_degrees": [123.1], "iao_charge": -0.87, "iao_charge_in_the_clean_stack": -0.87}], "new_bonds_angstrom": {"Hf5–F268": 2.25, "Hf8–F268": 2.53, "Hf19–F268": 2.23, "Hf28–O95": 2.46}, "broken_bonds_angstrom": {"Hf5–O239": 3.36, "Hf8–O95": 3.37, "Hf8–O212": 3.22}, "largest_move_of_a_host_atom_angstrom": {"within 5 Å": 1.42, "beyond": 0.33}, "hirshfeld_spins": {"O95": 0.52, "O55": 0.4}, "hyperfine_couplings_MHz": [{"atom": "O95", "isotope": "O-17", "isotropic": -70.5, "principal_values": [-250.1, 18.9, 19.7]}, {"atom": "O55", "isotope": "O-17", "isotropic": -59.7, "principal_values": [-203.2, 11.7, 12.5]}, {"atom": "O56", "isotope": "O-17", "isotropic": -5.0, "principal_values": [-11.5, -1.9, -1.7]}, {"atom": "Hf14", "isotope": "Hf-177", "isotropic": -9.8, "principal_values": [-10.8, -10.2, -8.3]}], "localised_orbitals": [{"eV": 2.8, "spin": "down", "filling": 0.0, "share_on_the_near_atoms": 0.53, "largest_shares": {"O95": 0.45, "O55": 0.35}}], "included_correction_for_periodic_images_eV": 0.0, "near_atoms_angstrom": {"F268": [0.0, 0.0, 0.0], "Hf19": [0.98, -1.15, 1.64], "Hf5": [-1.99, 0.06, -1.05], "Hf8": [2.01, 1.09, -1.08], "O95": [1.06, 0.92, 2.14], "O113": [2.5, -0.57, 0.05], "O212": [-0.64, -0.05, -2.5], "O126": [0.67, 2.48, -0.5], "O112": [-2.02, 1.66, 0.27], "O84": [-1.05, -1.37, 2.02], "O128": [-1.78, -1.94, -0.62], "Hf14": [-0.32, 2.42, 1.44], "O107": [0.85, -2.74, 0.29], "O234": [2.15, -0.39, -2.62], "O243": [0.3, -2.52, -2.4], "O71": [-1.66, 1.42, 2.77], "O110": [-3.58, -0.44, 0.37], "Si187": [-0.39, -1.39, -3.36], "O55": [0.6, -0.39, 3.68], "O251": [-2.48, 1.89, -2.21], "O102": [3.4, 1.87, 0.38], "Hf25": [-1.47, -0.46, 3.93], "O223": [-3.65, -0.56, -2.26], "O143": [3.39, 1.95, -2.18], "O239": [-1.9, -1.75, -3.88], "Hf28": [2.32, 0.63, 4.22], "Si159": [-3.24, -0.79, -3.84]}}, "change of HSE06's formation energy in a cell of twice the area, eV": -0.07, "higher_forms_without_the_electronic_search": {"r²SCAN": [{"eV_higher": 0.28, "net_spin_moment_mu_B": 1, "new_bonds_angstrom": {"Hf5–F268": 2.17, "Hf19–O212": 2.37, "Si187–F268": 1.68}, "broken_bonds_angstrom": {"Hf5–O239": 3.48, "Si187–O212": 3.48}}, {"eV_higher": 0.4, "net_spin_moment_mu_B": 1, "new_bonds_angstrom": {"Hf5–F268": 2.09, "Hf8–F268": 2.16}, "broken_bonds_angstrom": {"Hf5–O239": 3.47, "Hf8–O212": 3.76}}, {"eV_higher": 0.53, "net_spin_moment_mu_B": 1, "new_bonds_angstrom": {"Hf4–F268": 2.24, "Hf8–F268": 2.13, "Hf18–O126": 2.26}, "broken_bonds_angstrom": {"Hf5–O239": 3.23, "Hf8–O212": 3.15, "Hf14–O126": 2.97}}, {"eV_higher": 0.65, "net_spin_moment_mu_B": 1, "new_bonds_angstrom": {"Hf4–F268": 2.28, "Hf8–F268": 2.15}, "broken_bonds_angstrom": {"Hf5–O239": 3.2, "Hf8–O212": 3.04}}]}}, {"charge": "−1", "formation_energy_eV": {"HSE06": 0.51, "HISS": 0.89, "r²SCAN": -0.6}, "in_HSE06": {"net_spin_moment_mu_B": 0, "atoms": [{"atom": "F268", "bonds_angstrom": {"Hf5": 2.166, "Hf8": 2.272, "Hf19": 2.427}, "bond_angles_degrees": [91.8, 130.8, 132.1], "iao_charge": -0.51}, {"atom": "Hf5", "bonds_angstrom": {"O212": 1.972, "O128": 2.061, "O112": 2.081, "O223": 2.148, "F268": 2.166, "O110": 2.208, "O251": 2.23}, "iao_charge": 1.58, "iao_charge_in_the_clean_stack": 1.58}, {"atom": "O239", "bonds_angstrom": {"Si159": 1.644, "Si187": 1.651}, "bond_angles_degrees": [123.0], "iao_charge": -0.91, "iao_charge_in_the_clean_stack": -0.89}, {"atom": "Hf8", "bonds_angstrom": {"O143": 2.007, "O126": 2.027, "O113": 2.104, "O102": 2.17, "O234": 2.19, "F268": 2.272, "O95": 2.384}, "iao_charge": 1.6, "iao_charge_in_the_clean_stack": 1.6}, {"atom": "O212", "bonds_angstrom": {"Si187": 1.611, "Hf5": 1.972}, "bond_angles_degrees": [123.2], "iao_charge": -0.87, "iao_charge_in_the_clean_stack": -0.87}], "new_bonds_angstrom": {"Hf5–F268": 2.17, "Hf8–F268": 2.27, "Hf19–F268": 2.43}, "broken_bonds_angstrom": {"Hf5–O239": 3.43, "Hf8–O212": 3.5}, "largest_move_of_a_host_atom_angstrom": {"within 5 Å": 1.09, "beyond": 0.24}, "included_correction_for_periodic_images_eV": 0.05, "near_atoms_angstrom": {"F268": [0.04, -0.2, -0.45], "O95": [1.04, 0.94, 1.36], "Hf19": [1.0, -1.06, 1.61], "Hf5": [-2.0, 0.04, -1.11], "Hf8": [1.89, 1.05, -0.86], "O84": [-1.03, -1.3, 1.96], "O112": [-1.98, 1.62, 0.24], "O113": [2.6, -0.71, 0.04], "O126": [0.59, 2.58, -0.62], "O128": [-1.84, -1.96, -0.64], "Hf14": [-0.29, 2.44, 1.37], "O212": [-0.87, -0.04, -2.72], "O107": [0.83, -2.73, 0.29], "O234": [2.02, -0.34, -2.55], "O243": [0.22, -2.49, -2.42], "O71": [-1.62, 1.45, 2.76], "O110": [-3.59, -0.42, 0.35], "Si187": [-0.46, -1.42, -3.45], "O251": [-2.54, 1.89, -2.23], "O102": [3.43, 1.86, 0.43], "O143": [3.23, 1.93, -2.08], "O223": [-3.68, -0.58, -2.3], "O239": [-1.97, -1.82, -3.99], "Si159": [-3.26, -0.81, -3.88]}}, "change of HSE06's formation energy in a cell of twice the area, eV": -0.02, "higher_forms_without_the_electronic_search": {"r²SCAN": [{"eV_higher": 0.69, "net_spin_moment_mu_B": 0, "new_bonds_angstrom": {"Hf4–F268": 2.28, "Hf8–F268": 2.12, "Hf18–O126": 2.3}, "broken_bonds_angstrom": {"Hf5–O239": 3.29, "Hf8–O212": 3.22}}, {"eV_higher": 0.84, "net_spin_moment_mu_B": 0, "new_bonds_angstrom": {"Hf5–F268": 2.17, "Hf19–O212": 2.37, "Si187–F268": 1.68}, "broken_bonds_angstrom": {"Hf5–O239": 3.53, "Si187–O212": 3.45}}, {"eV_higher": 1.74, "net_spin_moment_mu_B": 0, "new_bonds_angstrom": {"Hf3–O216": 2.55, "Si187–F268": 1.65}}]}}], "agreement_of_the_functionals": {"formation_energies_of_one_sign": "2 of 3"}, "run_times": ["r²SCAN relaxation in our DFT code (267 atoms): 128 s on 16 vCPUs (AMD EPYC).", "search of the defect's forms with the learned potential PET-MAD, 2 runs (268 atoms): 426 to 474 s each on 16 vCPUs (AMD EPYC).", "r²SCAN single point with a search for lower states in our DFT code (267 atoms): 174 s on 32 vCPUs (AMD EPYC).", "r²SCAN rough single points on the proposed forms in our DFT code, 4 runs (268 atoms): 288 to 362 s each on 16 vCPUs (AMD EPYC 9755, Intel Xeon 6975P-C).", "r²SCAN relaxation in our DFT code, 30 runs (267 to 268 atoms): 13 to 57 s each on one H100.", "relaxations with a learned potential, and not DFT, 6 runs (268 atoms): 10 to 23 s each on one shared H100.", "r²SCAN single point with a search for lower states in our DFT code, 3 runs (268 atoms): 21 to 24 s each on one H100.", "HSE06 relaxation in our DFT code (267 atoms): 445 s on 32 vCPUs (AMD EPYC).", "HSE06 single point with a search for lower states in our DFT code (267 atoms): 61 s on one H200.", "HSE06 relaxation in our DFT code, 8 runs (268 to 535 atoms): 23 to 176 s each on one H100.", "HSE06 single point with a search for lower states in our DFT code, 5 runs (268 atoms): 62 to 72 s each on one H100.", "HISS single point with a search for lower states in our DFT code, 3 runs (268 atoms): 78 to 84 s each on one H100.", "HISS single point with a search for lower states in our DFT code (267 atoms): 89 s on one H200.", "TASK single point with a search for lower states in our DFT code, 3 runs (268 atoms): 19 to 24 s each on one H100.", "TASK single point with a search for lower states in our DFT code (267 atoms): 20 s on one H200."]}